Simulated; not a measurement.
{"formula": "KCaSbI6", "space_group": "P312", "property": "electric field gradients and quadrupole couplings", "method": {"name": "r²SCAN+rVV10", "program": "dft", "known_error": "In our tests on 74 crystals, 83 quadrupole couplings of various elements lay typically 10% from the measured ones, and within 25% four times in five, though small ones can be far off."}, "notes": ["The gradients are for atoms at rest. Vzz is the tensor's principal value of largest size. A coupling is the size of eQVzz/h, for the isotope's tabulated quadrupole moment Q (Stone, IAEA, INDC(NDS)-0833, 2021).", "Spin–orbit coupling is left out, which can move the gradients at and beside Sb and I. In our tests it moved some heavy elements' by next to nothing, and Bi's in Bi₂Se₃ by over half.", "The remaining notes are on the crystal's structure and ground state.", "The gap of a halide in r²SCAN+rVV10 is typically 25 to 35% too narrow, by our tests.", "With spin–orbit coupling a gap in r²SCAN+rVV10 is usually too narrow, so it needn't be nearer the real one than the gap without."], "values": {"sites": {"K": {"Vzz_1e21_V_per_m2": -0.15, "asymmetry": 0.0, "isotope": "39K", "quadrupole_coupling_size_MHz": 0.218, "highest_NQR_line_MHz": 0.109}, "Ca": {"Vzz_1e21_V_per_m2": 0.143, "asymmetry": 0.0, "isotope": "43Ca", "quadrupole_coupling_size_MHz": 0.141, "highest_NQR_line_MHz": 0.03}, "Sb": {"Vzz_1e21_V_per_m2": -0.23, "asymmetry": 0.0, "isotope": "121Sb", "quadrupole_coupling_size_MHz": 3.03, "highest_NQR_line_MHz": 0.908}, "I": {"Vzz_1e21_V_per_m2": 36.6, "asymmetry": 0.46, "Vzz_axis": "towards a neighbouring Sb", "isotope": "127I", "quadrupole_coupling_size_MHz": 609, "highest_NQR_line_MHz": 176}}}, "structure": {"cell": {"a": 7.86, "c": 7.392}, "sites": [["K", "1a", 0, 0, 0], ["Ca", "1d", "1/3", "2/3", 0.5], ["Sb", "1f", "2/3", "1/3", 0.5], ["I", "6l", 0.3688, 0.0078, 0.7404]], "relaxed_in": "r²SCAN+rVV10", "starting_structure": "a calculated one from the Alexandria database"}, "ground_state": {"method": "r²SCAN+rVV10", "program": "dft", "energy_above_hull_meV_per_atom": 33, "magnetic_order": "none"}, "notes_on_the_results": {"notes": ["By Löwdin's projections, I's p orbital along the axis of Vzz holds 1.61 electrons, and the two across it 1.89 each on average. These counts move charge from anions to cations, so they compare only between sites with like neighbours, and to about 0.03 electron. In our tests such counts followed large changes of a gradient, but not always those of about 10%."]}, "run_times": {"this_property": ["r²SCAN+rVV10 single point with electric field gradients (9 atoms, 5×5×5 k-mesh): 46 s on 4 vCPUs (Intel Xeon).", "r²SCAN+rVV10 single point (9 atoms, 5×5×5 k-mesh): 27 s on 4 vCPUs (AMD EPYC).", "Together these used 4.9 vCPU-minutes."]}}